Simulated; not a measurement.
{"formula": "YAuO", "space_group": "P4/nmm", "property": "optical response and colour of a metal", "method": {"name": "r²SCAN", "program": "dft", "known_error": "In our tests on 21 metals, its reflectance near 633 nm missed the measured one by 4 percentage points in the median, but by 19 to 28 in copper, TiN and AuAl₂, and in an earlier test by 38 in VN."}, "notes": ["The spectrum is that of independent particles, without local fields or spin–orbit coupling. The free electrons' damping isn't calculated, but taken as 0.1 eV. The transitions between bands are smeared by 0.1 eV, and their lifetimes, which would smooth peaks and dips, are left out.", "r²SCAN puts the filled d bands of Au too high, so any transitions from them begin too low, in a true metal by some tenths of an eV.", "The lowest plasmon is taken as the first energy at which ε₁ rises through zero with an ε₂ under 2, or under 5 if that zero is sharp. The strongest peak of energy loss can lie far higher. Over 8 eV ε₁ often grazes zero, so the plasmon can be many eV wide, and another zero could have counted. Its energy hasn't been tested against measurement."], "caution": "The crystal's structure or ground state is in some doubt; see the notes after the results.", "values": {"unscreened_plasma_energy_of_free_electrons_eV": 1.7, "least_unscreened_plasma_energy_over_polarisations_eV": 0.23, "polarisation_of_plasmon_and_onset": "across c", "lowest_plasmon_eV": 12.94, "interband_onset_eV": null, "reflectance_percent": {"450 nm": 48, "550 nm": 55, "633 nm": 51, "650 nm": 50}, "permittivity_at_633_nm": {"ε1": 7.0, "ε2": 23}, "interband_ε2": {"0.5 eV": 18, "0.75 eV": 11, "1 eV": 8.4, "1.25 eV": 7.2, "1.5 eV": 7.6, "2 eV": 23, "3 eV": 9.4, "5 eV": 5.8}, "colour_CIELAB": {"L*": 79, "a*": -4, "b*": 6, "C*": 8}, "sunlight_absorbed_by_an_opaque_piece_percent": 56, "daylight_through_a_10_nm_film_percent": 28, "width_of_hyperbolic_range_eV": 0.0, "absorption_of_a_small_sphere_in_water_um2_per_um3": {"400 to 700 nm": 19, "700 to 1350 nm": 3.2}, "mean_interband_ε2_from_800_to_2500_nm": 9.5}, "structure": {"origin_choice": 2, "cell": {"a": 3.85, "c": 7.203}, "sites": [["Y", "2c", 0.25, 0.25, 0.1542], ["Au", "2c", 0.25, 0.25, 0.5792], ["O", "2a", 0.75, 0.25, 0]], "relaxed_in": "r²SCAN", "starting_structure": "a calculated one from the Alexandria database"}, "ground_state": {"method": "r²SCAN", "program": "dft", "energy_above_hull_meV_per_atom": 49, "magnetic_order": "none"}, "notes_on_the_results": {"notes": ["A reflectance is a flat surface's at normal incidence, and the colour is that of its mirror reflection in daylight. They and ε are means over polarisations. The film is free-standing, and the sunlight is AM1.5G. The sphere is far smaller than the wavelength, and a value for a range is a mean over photon energy.", "The crystal is so anisotropic that the film is calculated from the whole tensor of ε, and not from its mean. The film's value is the daylight that passes through flat grains which are much wider than the wavelength, averaged over all their orientations, for unpolarised light that falls face on. A single crystal 10 nm thick would pass 20 to 36%, depending on its orientation. A film whose grains are far smaller than its thickness would pass 27%, by Bruggeman's effective medium. We haven't tested either model of the grains against a measured film, and grains of a size between them can give a value outside both.", "The free electrons' plasma energy is 1.70 eV (2.1 across c and 0.2 along c). The plasmon is given for light polarised across c, where the crystal conducts best. That polarisation's ε₁ first rises through zero at 0.76 eV, but with an ε₂ of 17 that is too damped to count as a plasmon. The lowest zero that is sharp, or has little loss, is the plasmon at 12.94 eV. By axis, the lowest plasmons are: none under 8 eV (a zero at 0.76 eV is too damped) across c and 7.68 eV (a zero at 3.41 eV is too damped) along c.", "Up to 8 eV, the mean ε₂ of the transitions between bands has a local peak of 23 at 2.0 eV. For light polarised across c, the ε₂ of the transitions between bands is already over 1 at 0.3 eV, the lowest energy that is looked at, so no onset is given. A clear window, in which it stays under 1 just above the plasmon, is looked for only where the plasmon lies under 5 eV.", "At 633 nm, by axis, ε is 3.8 + 33i across c and 13 + 2.8i along c. Depending on the polarisation, it reflects 60% across c and 33% along c, a contrast of 27 points.", "The absorption of a small sphere of it in water has no strong, clear peak between 0.5 and 5 eV, but rises to 66 μm² per μm³ by 5 eV. The sphere's plasmon needs ε₁ near −3.5 and a small ε₂.", "From 6.51 eV to 7.68 eV, ε₁ is negative for one polarisation and positive for another, and that is the widest of several such stretches. But to count as hyperbolic it has to be larger in size than ε₂ in both, and no such range is 0.05 eV wide. Within that stretch it comes nearest at 7.32 eV, where ε is 1.7 + 2.5i across c and −2.1 + 3.5i along c.", "The remaining notes are on the crystal's structure and ground state.", "The ground state's bands, in r²SCAN, touch or overlap only slightly, and that functional can close a real gap."]}, "run_times": {"this_property": ["r²SCAN single point with independent-particle optics (6 atoms, 512 k-points, 80 bands, k·p interpolation between the k-points): 44 s on 4 vCPUs (AMD EPYC)."]}}